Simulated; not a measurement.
{"series": "dissociative adsorption, as the reaction changes (crystal: Si; face: (001)-2×1; cover of the other sites: H; at the two atoms of one dimer (bare Si and bare Si))", "what_changes": "the reaction", "about": "These values are gathered from the members' own records, and the series may have further members that aren't given here. A pair of members is compared in the methods that have both. The methods disagree on it if two put it in opposite orders, each by more than any stated margin, and it's otherwise too close to tell if one is within that margin. Signs are counted likewise. A percentage is null where the mean size is within the margin. Agreement between methods doesn't show that they're right.", "quantities": [{"quantity": "the barrier from the lowest earlier minimum on the surface to the saddle, in eV", "methods_and_checks": ["Plane-wave PAW DFT on slabs in VASP 6.6.1, with no zero-point terms. A learned potential proposed the structures, r²SCAN+rVV10 converged them, and any other method is a single point on those. This sort of step missed our check against measurements. Against 3 measured activation energies of hydrides' and HCl's sticking on Si(001) and Ge(001), with zero-point terms added and the lowest of our mechanisms for each, r²SCAN+rVV10 was off by 0.33 eV on average (98% of their mean size), and too low in each. On the same structures the error was 0.26 eV (77%) in HSE06-D3(BJ), 0.21 eV (62%) in rev-vdW-DF2, 0.19 eV (57%) in RPBE. An apparent activation energy of sticking is only a rough measure of the saddle's energy from the gas. These checks, and any counts of repeated searches, are from calculations in our DFT code, another code. On our DFT code's structures for 81 cases, VASP's barriers and energies differed from that code's by a mean 0.016 eV in r²SCAN+rVV10 (1.4% of their mean size), by 0.009 eV or less in HSE06-D3(BJ) and RPBE (under 1%), and by 0.031 eV in rev-vdW-DF2 (3%). In the 38 quickest of 64 cases that were repeated whole, r²SCAN+rVV10's values differed by a median 0.013 eV (1%). But three of those searches ended with another path or site, and had values up to fourfold, or 1.5 eV, apart. RPBE has no dispersion term, so can put a state that dispersion binds, as it does a large adsorbed molecule, far too high. The methods' agreement is therefore also counted without it. A value “on a cluster” is a hybrid's on the slab, corrected to the named method on a cluster that is cut from it, and so isn't independent of that hybrid's."], "members": [{"member": "Al(CH₃)₃(g) → Al(CH₃)₂* + CH₃*", "note": "A path with no barrier was found."}, {"member": "AlCl₃(g) → AlCl₂* + Cl*", "note": "Its own record lists a doubt. Its saddle is very loose, or another motion's.", "r²SCAN+rVV10": 0.19, "HSE06-D3(BJ)": 0.17, "rev-vdW-DF2": 0.16, "RPBE": 0.07, "ωB97M-V on a cluster": 0.17}, {"member": "B(CH₃)₃(g) → B(CH₃)₂* + CH₃*", "r²SCAN+rVV10": 0.07, "HSE06-D3(BJ)": 0.06, "rev-vdW-DF2": 0.12, "RPBE": 0.2, "ωB97M-V on a cluster": 0.01}, {"member": "GeH₃Cl(g) → GeH₃* + Cl*", "r²SCAN+rVV10": 0.12, "HSE06-D3(BJ)": 0.1, "rev-vdW-DF2": 0.12, "RPBE": 0.08, "ωB97M-V on a cluster": 0.21}, {"member": "GeH₃C₄H₉(g) → GeH₂C₄H₉* + H*", "r²SCAN+rVV10": 0.24, "HSE06-D3(BJ)": 0.23, "rev-vdW-DF2": 0.28, "RPBE": 0.27, "ωB97M-V on a cluster": 0.32}, {"member": "GeH₃SiH₃(g) → GeH₂SiH₃* + H*", "r²SCAN+rVV10": 0.21, "HSE06-D3(BJ)": 0.21, "rev-vdW-DF2": 0.23, "RPBE": 0.21, "ωB97M-V on a cluster": 0.32}, {"member": "GeH₃SiH₃(g) → GeH₃* + SiH₃*", "note": "Its own record lists a doubt.", "r²SCAN+rVV10": 0.87, "HSE06-D3(BJ)": 0.93, "rev-vdW-DF2": 0.85, "RPBE": 0.73, "ωB97M-V on a cluster": 1.14}, {"member": "In(CH₃)₃(g) → In(CH₃)₂* + CH₃*", "note": "A path with no barrier was found."}, {"member": "InCl₃(g) → InCl₂* + Cl*", "note": "A path with no barrier was found."}, {"member": "PCl₃(g) → PCl₂* + Cl*", "note": "Its value was withheld."}, {"member": "Sb(CH₃)₃(g) → Sb(CH₃)₂* + CH₃*", "r²SCAN+rVV10": 1.45, "HSE06-D3(BJ)": 1.51, "rev-vdW-DF2": 1.31, "RPBE": 1.3, "ωB97M-V on a cluster": 1.5}, {"member": "Si(SiH₃)₄(g) → Si(SiH₃)₃* + SiH₃*", "r²SCAN+rVV10": 0.45, "HSE06-D3(BJ)": 0.47, "rev-vdW-DF2": 0.45, "RPBE": 0.86, "ωB97M-V on a cluster": 0.85}, {"member": "SiF₄(g) → SiF₃* + F*", "r²SCAN+rVV10": 0.31, "HSE06-D3(BJ)": 0.33, "rev-vdW-DF2": 0.27, "RPBE": 0.35, "ωB97M-V on a cluster": 0.26}, {"member": "SiH₂Br₂(g) → SiH₂Br* + Br*", "r²SCAN+rVV10": 0.02, "HSE06-D3(BJ)": -0.01, "rev-vdW-DF2": 0.03, "RPBE": 0.04, "ωB97M-V on a cluster": 0.06}, {"member": "Si₂Cl₆(g) → Si₂Cl₅* + Cl*", "r²SCAN+rVV10": 0.21, "HSE06-D3(BJ)": 0.19, "rev-vdW-DF2": 0.12, "RPBE": 0.62, "ωB97M-V on a cluster": 0.26}, {"member": "Si₃H₈(g) → Si₃H₇* + H*", "r²SCAN+rVV10": 0.09, "HSE06-D3(BJ)": 0.11, "rev-vdW-DF2": 0.12, "RPBE": 0.19, "ωB97M-V on a cluster": 0.19}], "agreement": {"margin": 0.03, "all methods but RPBE and ωB97M-V on a cluster": {"on_each_member's_sign": {"agree": 11, "disagree": 0, "too_close_to_tell": 1}, "on_each_pair's_order": {"agree": 54, "disagree": 0, "too_close_to_tell": 12}}, "all methods": {"on_each_member's_sign": {"agree": 10, "disagree": 0, "too_close_to_tell": 2}, "on_each_pair's_order": {"agree": 44, "disagree": 12, "too_close_to_tell": 10}}, "HSE06-D3(BJ) against r²SCAN+rVV10": {"on_each_member's_sign": {"agree": 11, "disagree": 0, "too_close_to_tell": 1}, "on_each_pair's_order": {"agree": 59, "disagree": 0, "too_close_to_tell": 7}, "mean_difference": 0.00583, "mean_absolute_difference_as_percent_of_the_mean_size": 6.9, "mean_absolute_difference_in_changes_between_members_as_percent_of_their_mean_size": 8.6}, "rev-vdW-DF2 against r²SCAN+rVV10": {"on_each_member's_sign": {"agree": 11, "disagree": 0, "too_close_to_tell": 1}, "on_each_pair's_order": {"agree": 54, "disagree": 0, "too_close_to_tell": 12}, "mean_difference": -0.0142, "mean_absolute_difference_as_percent_of_the_mean_size": 11.1, "mean_absolute_difference_in_changes_between_members_as_percent_of_their_mean_size": 15.4}, "RPBE against r²SCAN+rVV10": {"on_each_member's_sign": {"agree": 11, "disagree": 0, "too_close_to_tell": 1}, "on_each_pair's_order": {"agree": 50, "disagree": 5, "too_close_to_tell": 11}, "mean_difference": 0.0575, "mean_absolute_difference_as_percent_of_the_mean_size": 37.6, "mean_absolute_difference_in_changes_between_members_as_percent_of_their_mean_size": 51.6}, "ωB97M-V on a cluster against r²SCAN+rVV10": {"on_each_member's_sign": {"agree": 10, "disagree": 0, "too_close_to_tell": 2}, "on_each_pair's_order": {"agree": 53, "disagree": 4, "too_close_to_tell": 9}, "mean_difference": 0.0883, "mean_absolute_difference_as_percent_of_the_mean_size": 31.2, "mean_absolute_difference_in_changes_between_members_as_percent_of_their_mean_size": 35.0}}}, {"quantity": "the largest rise on the whole way from the reactants to the products, any desorption included, in eV", "methods_and_checks": ["Plane-wave PAW DFT on slabs in VASP 6.6.1, with no zero-point terms. A learned potential proposed the structures, r²SCAN+rVV10 converged them, and any other method is a single point on those. This sort of step missed our check against measurements. Against 3 measured activation energies of hydrides' and HCl's sticking on Si(001) and Ge(001), with zero-point terms added and the lowest of our mechanisms for each, r²SCAN+rVV10 was off by 0.33 eV on average (98% of their mean size), and too low in each. On the same structures the error was 0.26 eV (77%) in HSE06-D3(BJ), 0.21 eV (62%) in rev-vdW-DF2, 0.19 eV (57%) in RPBE. An apparent activation energy of sticking is only a rough measure of the saddle's energy from the gas. These checks, and any counts of repeated searches, are from calculations in our DFT code, another code. On our DFT code's structures for 81 cases, VASP's barriers and energies differed from that code's by a mean 0.016 eV in r²SCAN+rVV10 (1.4% of their mean size), by 0.009 eV or less in HSE06-D3(BJ) and RPBE (under 1%), and by 0.031 eV in rev-vdW-DF2 (3%). In the 38 quickest of 64 cases that were repeated whole, r²SCAN+rVV10's values differed by a median 0.013 eV (1%). But three of those searches ended with another path or site, and had values up to fourfold, or 1.5 eV, apart. RPBE has no dispersion term, so can put a state that dispersion binds, as it does a large adsorbed molecule, far too high. The methods' agreement is therefore also counted without it. A value “on a cluster” is a hybrid's on the slab, corrected to the named method on a cluster that is cut from it, and so isn't independent of that hybrid's."], "members": [{"member": "Al(CH₃)₃(g) → Al(CH₃)₂* + CH₃*", "note": "A path with no barrier was found. The rise from the adsorbed complex is unknown."}, {"member": "AlCl₃(g) → AlCl₂* + Cl*", "note": "Its own record lists a doubt. Its saddle is very loose, or another motion's.", "r²SCAN+rVV10": 0.19, "HSE06-D3(BJ)": 0.17, "rev-vdW-DF2": 0.16, "RPBE": 0.07, "ωB97M-V on a cluster": 0.17}, {"member": "B(CH₃)₃(g) → B(CH₃)₂* + CH₃*", "r²SCAN+rVV10": 0.07, "HSE06-D3(BJ)": 0.06, "rev-vdW-DF2": 0.12, "RPBE": 0.46, "ωB97M-V on a cluster": 0.01}, {"member": "GeH₃Cl(g) → GeH₃* + Cl*", "r²SCAN+rVV10": 0.12, "HSE06-D3(BJ)": 0.1, "rev-vdW-DF2": 0.12, "RPBE": 0.08, "ωB97M-V on a cluster": 0.21}, {"member": "GeH₃C₄H₉(g) → GeH₂C₄H₉* + H*", "r²SCAN+rVV10": 0.24, "HSE06-D3(BJ)": 0.23, "rev-vdW-DF2": 0.28, "RPBE": 0.32, "ωB97M-V on a cluster": 0.32}, {"member": "GeH₃SiH₃(g) → GeH₂SiH₃* + H*", "r²SCAN+rVV10": 0.21, "HSE06-D3(BJ)": 0.21, "rev-vdW-DF2": 0.23, "RPBE": 0.29, "ωB97M-V on a cluster": 0.32}, {"member": "GeH₃SiH₃(g) → GeH₃* + SiH₃*", "note": "Its own record lists a doubt.", "r²SCAN+rVV10": 0.87, "HSE06-D3(BJ)": 0.93, "rev-vdW-DF2": 0.85, "RPBE": 0.94, "ωB97M-V on a cluster": 1.14}, {"member": "In(CH₃)₃(g) → In(CH₃)₂* + CH₃*", "note": "A path with no barrier was found. The rise from the adsorbed complex is unknown."}, {"member": "InCl₃(g) → InCl₂* + Cl*", "note": "No saddle was found. Its own record lists a doubt.", "r²SCAN+rVV10": 0.0}, {"member": "PCl₃(g) → PCl₂* + Cl*", "note": "Its value was withheld."}, {"member": "Sb(CH₃)₃(g) → Sb(CH₃)₂* + CH₃*", "r²SCAN+rVV10": 1.45, "HSE06-D3(BJ)": 1.51, "rev-vdW-DF2": 1.31, "RPBE": 1.3, "ωB97M-V on a cluster": 1.5}, {"member": "Si(SiH₃)₄(g) → Si(SiH₃)₃* + SiH₃*", "r²SCAN+rVV10": 0.45, "HSE06-D3(BJ)": 0.47, "rev-vdW-DF2": 0.45, "RPBE": 1.35, "ωB97M-V on a cluster": 0.85}, {"member": "SiF₄(g) → SiF₃* + F*", "r²SCAN+rVV10": 0.31, "HSE06-D3(BJ)": 0.33, "rev-vdW-DF2": 0.27, "RPBE": 0.52, "ωB97M-V on a cluster": 0.26}, {"member": "SiH₂Br₂(g) → SiH₂Br* + Br*", "r²SCAN+rVV10": 0.02, "HSE06-D3(BJ)": 0.0, "rev-vdW-DF2": 0.03, "RPBE": 0.08, "ωB97M-V on a cluster": 0.06}, {"member": "Si₂Cl₆(g) → Si₂Cl₅* + Cl*", "r²SCAN+rVV10": 0.21, "HSE06-D3(BJ)": 0.19, "rev-vdW-DF2": 0.12, "RPBE": 1.13, "ωB97M-V on a cluster": 0.26}, {"member": "Si₃H₈(g) → Si₃H₇* + H*", "r²SCAN+rVV10": 0.09, "HSE06-D3(BJ)": 0.11, "rev-vdW-DF2": 0.12, "RPBE": 0.39, "ωB97M-V on a cluster": 0.19}], "agreement": {"margin": 0.03, "all methods but RPBE and ωB97M-V on a cluster": {"on_each_member's_sign": {"agree": 11, "disagree": 0, "too_close_to_tell": 1}, "on_each_pair's_order": {"agree": 54, "disagree": 0, "too_close_to_tell": 12}}, "all methods": {"on_each_member's_sign": {"agree": 10, "disagree": 0, "too_close_to_tell": 2}, "on_each_pair's_order": {"agree": 39, "disagree": 19, "too_close_to_tell": 8}}, "HSE06-D3(BJ) against r²SCAN+rVV10": {"on_each_member's_sign": {"agree": 11, "disagree": 0, "too_close_to_tell": 1}, "on_each_pair's_order": {"agree": 59, "disagree": 0, "too_close_to_tell": 7}, "mean_difference": 0.00667, "mean_absolute_difference_as_percent_of_the_mean_size": 6.6, "mean_absolute_difference_in_changes_between_members_as_percent_of_their_mean_size": 8.2}, "rev-vdW-DF2 against r²SCAN+rVV10": {"on_each_member's_sign": {"agree": 11, "disagree": 0, "too_close_to_tell": 1}, "on_each_pair's_order": {"agree": 54, "disagree": 0, "too_close_to_tell": 12}, "mean_difference": -0.0142, "mean_absolute_difference_as_percent_of_the_mean_size": 11.1, "mean_absolute_difference_in_changes_between_members_as_percent_of_their_mean_size": 15.4}, "RPBE against r²SCAN+rVV10": {"on_each_member's_sign": {"agree": 11, "disagree": 0, "too_close_to_tell": 1}, "on_each_pair's_order": {"agree": 45, "disagree": 11, "too_close_to_tell": 10}, "mean_difference": 0.225, "mean_absolute_difference_as_percent_of_the_mean_size": 78.5, "mean_absolute_difference_in_changes_between_members_as_percent_of_their_mean_size": 96.3}, "ωB97M-V on a cluster against r²SCAN+rVV10": {"on_each_member's_sign": {"agree": 10, "disagree": 0, "too_close_to_tell": 2}, "on_each_pair's_order": {"agree": 53, "disagree": 4, "too_close_to_tell": 9}, "mean_difference": 0.0883, "mean_absolute_difference_as_percent_of_the_mean_size": 31.2, "mean_absolute_difference_in_changes_between_members_as_percent_of_their_mean_size": 35.0}}}, {"quantity": "the saddle's energy from the gas, in eV", "methods_and_checks": ["Plane-wave PAW DFT on slabs in VASP 6.6.1, with no zero-point terms. A learned potential proposed the structures, r²SCAN+rVV10 converged them, and any other method is a single point on those. This sort of step missed our check against measurements. Against 3 measured activation energies of hydrides' and HCl's sticking on Si(001) and Ge(001), with zero-point terms added and the lowest of our mechanisms for each, r²SCAN+rVV10 was off by 0.33 eV on average (98% of their mean size), and too low in each. On the same structures the error was 0.26 eV (77%) in HSE06-D3(BJ), 0.21 eV (62%) in rev-vdW-DF2, 0.19 eV (57%) in RPBE. An apparent activation energy of sticking is only a rough measure of the saddle's energy from the gas. These checks, and any counts of repeated searches, are from calculations in our DFT code, another code. On our DFT code's structures for 81 cases, VASP's barriers and energies differed from that code's by a mean 0.016 eV in r²SCAN+rVV10 (1.4% of their mean size), by 0.009 eV or less in HSE06-D3(BJ) and RPBE (under 1%), and by 0.031 eV in rev-vdW-DF2 (3%). In the 38 quickest of 64 cases that were repeated whole, r²SCAN+rVV10's values differed by a median 0.013 eV (1%). But three of those searches ended with another path or site, and had values up to fourfold, or 1.5 eV, apart. RPBE has no dispersion term, so can put a state that dispersion binds, as it does a large adsorbed molecule, far too high. The methods' agreement is therefore also counted without it. A value “on a cluster” is a hybrid's on the slab, corrected to the named method on a cluster that is cut from it, and so isn't independent of that hybrid's."], "members": [{"member": "Al(CH₃)₃(g) → Al(CH₃)₂* + CH₃*", "note": "A path with no barrier was found."}, {"member": "AlCl₃(g) → AlCl₂* + Cl*", "note": "Its own record lists a doubt. Its saddle is very loose, or another motion's.", "r²SCAN+rVV10": -2.12, "HSE06-D3(BJ)": -2.33, "rev-vdW-DF2": -2.02, "RPBE": -1.39, "ωB97M-V on a cluster": -2.22}, {"member": "B(CH₃)₃(g) → B(CH₃)₂* + CH₃*", "r²SCAN+rVV10": -0.34, "HSE06-D3(BJ)": -0.43, "rev-vdW-DF2": -0.36, "RPBE": 0.46, "ωB97M-V on a cluster": -0.37}, {"member": "GeH₃Cl(g) → GeH₃* + Cl*", "r²SCAN+rVV10": -0.43, "HSE06-D3(BJ)": -0.55, "rev-vdW-DF2": -0.43, "RPBE": 0.1, "ωB97M-V on a cluster": -0.45}, {"member": "GeH₃C₄H₉(g) → GeH₂C₄H₉* + H*", "r²SCAN+rVV10": -0.41, "HSE06-D3(BJ)": -0.55, "rev-vdW-DF2": -0.37, "RPBE": 0.32, "ωB97M-V on a cluster": -0.38}, {"member": "GeH₃SiH₃(g) → GeH₂SiH₃* + H*", "r²SCAN+rVV10": -0.31, "HSE06-D3(BJ)": -0.47, "rev-vdW-DF2": -0.27, "RPBE": 0.29, "ωB97M-V on a cluster": -0.28}, {"member": "GeH₃SiH₃(g) → GeH₃* + SiH₃*", "note": "Its own record lists a doubt.", "r²SCAN+rVV10": 0.33, "HSE06-D3(BJ)": 0.22, "rev-vdW-DF2": 0.29, "RPBE": 0.94, "ωB97M-V on a cluster": 0.52}, {"member": "In(CH₃)₃(g) → In(CH₃)₂* + CH₃*", "note": "A path with no barrier was found."}, {"member": "InCl₃(g) → InCl₂* + Cl*", "note": "A path with no barrier was found."}, {"member": "PCl₃(g) → PCl₂* + Cl*", "note": "Its value was withheld."}, {"member": "Sb(CH₃)₃(g) → Sb(CH₃)₂* + CH₃*", "r²SCAN+rVV10": -0.01, "HSE06-D3(BJ)": -0.23, "rev-vdW-DF2": -0.06, "RPBE": 0.82, "ωB97M-V on a cluster": -0.1}, {"member": "Si(SiH₃)₄(g) → Si(SiH₃)₃* + SiH₃*", "r²SCAN+rVV10": -0.13, "HSE06-D3(BJ)": -0.42, "rev-vdW-DF2": -0.19, "RPBE": 1.35, "ωB97M-V on a cluster": 0.06}, {"member": "SiF₄(g) → SiF₃* + F*", "r²SCAN+rVV10": 0.03, "HSE06-D3(BJ)": 0.03, "rev-vdW-DF2": 0.03, "RPBE": 0.52, "ωB97M-V on a cluster": -0.03}, {"member": "SiH₂Br₂(g) → SiH₂Br* + Br*", "r²SCAN+rVV10": -0.48, "HSE06-D3(BJ)": -0.68, "rev-vdW-DF2": -0.51, "RPBE": 0.08, "ωB97M-V on a cluster": -0.56}, {"member": "Si₂Cl₆(g) → Si₂Cl₅* + Cl*", "r²SCAN+rVV10": -0.29, "HSE06-D3(BJ)": -0.55, "rev-vdW-DF2": -0.41, "RPBE": 1.13, "ωB97M-V on a cluster": -0.4}, {"member": "Si₃H₈(g) → Si₃H₇* + H*", "r²SCAN+rVV10": -0.53, "HSE06-D3(BJ)": -0.78, "rev-vdW-DF2": -0.52, "RPBE": 0.39, "ωB97M-V on a cluster": -0.57}], "agreement": {"margin": 0.03, "all methods but RPBE and ωB97M-V on a cluster": {"on_each_member's_sign": {"agree": 10, "disagree": 0, "too_close_to_tell": 2}, "on_each_pair's_order": {"agree": 57, "disagree": 3, "too_close_to_tell": 6}}, "all methods": {"on_each_member's_sign": {"agree": 2, "disagree": 9, "too_close_to_tell": 1}, "on_each_pair's_order": {"agree": 45, "disagree": 15, "too_close_to_tell": 6}}, "HSE06-D3(BJ) against r²SCAN+rVV10": {"on_each_member's_sign": {"agree": 10, "disagree": 0, "too_close_to_tell": 2}, "on_each_pair's_order": {"agree": 59, "disagree": 1, "too_close_to_tell": 6}, "mean_difference": -0.171, "mean_absolute_difference_as_percent_of_the_mean_size": 37.9, "mean_absolute_difference_in_changes_between_members_as_percent_of_their_mean_size": 17.4}, "rev-vdW-DF2 against r²SCAN+rVV10": {"on_each_member's_sign": {"agree": 10, "disagree": 0, "too_close_to_tell": 2}, "on_each_pair's_order": {"agree": 58, "disagree": 2, "too_close_to_tell": 6}, "mean_difference": -0.0108, "mean_absolute_difference_as_percent_of_the_mean_size": 9.4, "mean_absolute_difference_in_changes_between_members_as_percent_of_their_mean_size": 11.6}, "RPBE against r²SCAN+rVV10": {"on_each_member's_sign": {"agree": 2, "disagree": 8, "too_close_to_tell": 2}, "on_each_pair's_order": {"agree": 50, "disagree": 11, "too_close_to_tell": 5}, "mean_difference": 0.808, "mean_absolute_difference_as_percent_of_the_mean_size": 179.3, "mean_absolute_difference_in_changes_between_members_as_percent_of_their_mean_size": 62.3}, "ωB97M-V on a cluster against r²SCAN+rVV10": {"on_each_member's_sign": {"agree": 9, "disagree": 1, "too_close_to_tell": 2}, "on_each_pair's_order": {"agree": 57, "disagree": 2, "too_close_to_tell": 7}, "mean_difference": -0.0075, "mean_absolute_difference_as_percent_of_the_mean_size": 17.9, "mean_absolute_difference_in_changes_between_members_as_percent_of_their_mean_size": 20.0}}}, {"quantity": "the adsorption energy, in eV", "methods_and_checks": ["Plane-wave PAW DFT on slabs in VASP 6.6.1, with no zero-point terms. A learned potential proposed the structures, r²SCAN+rVV10 converged them, and any other method is a single point on those. This sort of step missed our check against measurements. Against 3 measured activation energies of hydrides' and HCl's sticking on Si(001) and Ge(001), with zero-point terms added and the lowest of our mechanisms for each, r²SCAN+rVV10 was off by 0.33 eV on average (98% of their mean size), and too low in each. On the same structures the error was 0.26 eV (77%) in HSE06-D3(BJ), 0.21 eV (62%) in rev-vdW-DF2, 0.19 eV (57%) in RPBE. An apparent activation energy of sticking is only a rough measure of the saddle's energy from the gas. These checks, and any counts of repeated searches, are from calculations in our DFT code, another code. On our DFT code's structures for 81 cases, VASP's barriers and energies differed from that code's by a mean 0.016 eV in r²SCAN+rVV10 (1.4% of their mean size), by 0.009 eV or less in HSE06-D3(BJ) and RPBE (under 1%), and by 0.031 eV in rev-vdW-DF2 (3%). In the 38 quickest of 64 cases that were repeated whole, r²SCAN+rVV10's values differed by a median 0.013 eV (1%). But three of those searches ended with another path or site, and had values up to fourfold, or 1.5 eV, apart. RPBE has no dispersion term, so can put a state that dispersion binds, as it does a large adsorbed molecule, far too high. The methods' agreement is therefore also counted without it. A value “on a cluster” is a hybrid's on the slab, corrected to the named method on a cluster that is cut from it, and so isn't independent of that hybrid's."], "members": [{"member": "Al(CH₃)₃(g) → Al(CH₃)₂* + CH₃*", "r²SCAN+rVV10": -0.87, "HSE06-D3(BJ)": -0.94, "rev-vdW-DF2": -0.84, "RPBE": -0.1, "ωB97M-V on a cluster": -0.84}, {"member": "AlCl₃(g) → AlCl₂* + Cl*", "note": "Its own record lists a doubt.", "r²SCAN+rVV10": -2.32, "HSE06-D3(BJ)": -2.5, "rev-vdW-DF2": -2.18, "RPBE": -1.46, "ωB97M-V on a cluster": -2.39}, {"member": "B(CH₃)₃(g) → B(CH₃)₂* + CH₃*", "r²SCAN+rVV10": -0.4, "HSE06-D3(BJ)": -0.49, "rev-vdW-DF2": -0.48, "RPBE": 0.26, "ωB97M-V on a cluster": -0.37}, {"member": "GeH₃Cl(g) → GeH₃* + Cl*", "r²SCAN+rVV10": -0.55, "HSE06-D3(BJ)": -0.66, "rev-vdW-DF2": -0.55, "RPBE": 0.01, "ωB97M-V on a cluster": -0.66}, {"member": "GeH₃C₄H₉(g) → GeH₂C₄H₉* + H*", "r²SCAN+rVV10": -0.65, "HSE06-D3(BJ)": -0.78, "rev-vdW-DF2": -0.65, "RPBE": 0.05, "ωB97M-V on a cluster": -0.7}, {"member": "GeH₃SiH₃(g) → GeH₂SiH₃* + H*", "r²SCAN+rVV10": -0.52, "HSE06-D3(BJ)": -0.67, "rev-vdW-DF2": -0.51, "RPBE": 0.08, "ωB97M-V on a cluster": -0.6}, {"member": "GeH₃SiH₃(g) → GeH₃* + SiH₃*", "note": "Its own record lists a doubt.", "r²SCAN+rVV10": -0.54, "HSE06-D3(BJ)": -0.7, "rev-vdW-DF2": -0.56, "RPBE": 0.21, "ωB97M-V on a cluster": -0.62}, {"member": "In(CH₃)₃(g) → In(CH₃)₂* + CH₃*", "r²SCAN+rVV10": -0.89, "HSE06-D3(BJ)": -0.96, "rev-vdW-DF2": -0.83, "RPBE": 0.06, "ωB97M-V on a cluster": -0.87}, {"member": "PCl₃(g) → PCl₂* + Cl*", "r²SCAN+rVV10": -1.01, "HSE06-D3(BJ)": -1.18, "rev-vdW-DF2": -0.9, "RPBE": 0.0, "ωB97M-V on a cluster": -0.97}, {"member": "Sb(CH₃)₃(g) → Sb(CH₃)₂* + CH₃*", "r²SCAN+rVV10": -1.46, "HSE06-D3(BJ)": -1.74, "rev-vdW-DF2": -1.36, "RPBE": -0.49, "ωB97M-V on a cluster": -1.59}, {"member": "Si(SiH₃)₄(g) → Si(SiH₃)₃* + SiH₃*", "r²SCAN+rVV10": -0.58, "HSE06-D3(BJ)": -0.89, "rev-vdW-DF2": -0.65, "RPBE": 0.48, "ωB97M-V on a cluster": -0.79}, {"member": "SiF₄(g) → SiF₃* + F*", "r²SCAN+rVV10": -0.28, "HSE06-D3(BJ)": -0.31, "rev-vdW-DF2": -0.24, "RPBE": 0.17, "ωB97M-V on a cluster": -0.29}, {"member": "SiH₂Br₂(g) → SiH₂Br* + Br*", "r²SCAN+rVV10": -0.5, "HSE06-D3(BJ)": -0.67, "rev-vdW-DF2": -0.54, "RPBE": 0.04, "ωB97M-V on a cluster": -0.62}, {"member": "Si₂Cl₆(g) → Si₂Cl₅* + Cl*", "r²SCAN+rVV10": -0.49, "HSE06-D3(BJ)": -0.74, "rev-vdW-DF2": -0.53, "RPBE": 0.51, "ωB97M-V on a cluster": -0.66}, {"member": "Si₃H₈(g) → Si₃H₇* + H*", "r²SCAN+rVV10": -0.62, "HSE06-D3(BJ)": -0.89, "rev-vdW-DF2": -0.64, "RPBE": 0.19, "ωB97M-V on a cluster": -0.76}], "agreement": {"margin": 0.03, "all methods but RPBE and ωB97M-V on a cluster": {"on_each_member's_sign": {"agree": 15, "disagree": 0}, "on_each_pair's_order": {"agree": 89, "disagree": 3, "too_close_to_tell": 13}}, "all methods": {"on_each_member's_sign": {"agree": 3, "disagree": 10, "too_close_to_tell": 2}, "on_each_pair's_order": {"agree": 65, "disagree": 25, "too_close_to_tell": 15}}, "HSE06-D3(BJ) against r²SCAN+rVV10": {"on_each_member's_sign": {"agree": 15, "disagree": 0}, "on_each_pair's_order": {"agree": 90, "disagree": 3, "too_close_to_tell": 12}, "mean_difference": -0.163, "mean_absolute_difference_as_percent_of_the_mean_size": 20.9, "mean_absolute_difference_in_changes_between_members_as_percent_of_their_mean_size": 19.8}, "rev-vdW-DF2 against r²SCAN+rVV10": {"on_each_member's_sign": {"agree": 15, "disagree": 0}, "on_each_pair's_order": {"agree": 89, "disagree": 0, "too_close_to_tell": 16}, "mean_difference": 0.0147, "mean_absolute_difference_as_percent_of_the_mean_size": 6.5, "mean_absolute_difference_in_changes_between_members_as_percent_of_their_mean_size": 15.3}, "RPBE against r²SCAN+rVV10": {"on_each_member's_sign": {"agree": 3, "disagree": 10, "too_close_to_tell": 2}, "on_each_pair's_order": {"agree": 70, "disagree": 16, "too_close_to_tell": 19}, "mean_difference": 0.779, "mean_absolute_difference_as_percent_of_the_mean_size": 100.1, "mean_absolute_difference_in_changes_between_members_as_percent_of_their_mean_size": 46.0}, "ωB97M-V on a cluster against r²SCAN+rVV10": {"on_each_member's_sign": {"agree": 15, "disagree": 0}, "on_each_pair's_order": {"agree": 91, "disagree": 2, "too_close_to_tell": 12}, "mean_difference": -0.07, "mean_absolute_difference_as_percent_of_the_mean_size": 11.0, "mean_absolute_difference_in_changes_between_members_as_percent_of_their_mean_size": 18.6}}}, {"quantity": "the reaction energy, in eV", "methods_and_checks": ["Plane-wave PAW DFT on slabs in VASP 6.6.1, with no zero-point terms. A learned potential proposed the structures, r²SCAN+rVV10 converged them, and any other method is a single point on those. This sort of step missed our check against measurements. Against 3 measured activation energies of hydrides' and HCl's sticking on Si(001) and Ge(001), with zero-point terms added and the lowest of our mechanisms for each, r²SCAN+rVV10 was off by 0.33 eV on average (98% of their mean size), and too low in each. On the same structures the error was 0.26 eV (77%) in HSE06-D3(BJ), 0.21 eV (62%) in rev-vdW-DF2, 0.19 eV (57%) in RPBE. An apparent activation energy of sticking is only a rough measure of the saddle's energy from the gas. These checks, and any counts of repeated searches, are from calculations in our DFT code, another code. On our DFT code's structures for 81 cases, VASP's barriers and energies differed from that code's by a mean 0.016 eV in r²SCAN+rVV10 (1.4% of their mean size), by 0.009 eV or less in HSE06-D3(BJ) and RPBE (under 1%), and by 0.031 eV in rev-vdW-DF2 (3%). In the 38 quickest of 64 cases that were repeated whole, r²SCAN+rVV10's values differed by a median 0.013 eV (1%). But three of those searches ended with another path or site, and had values up to fourfold, or 1.5 eV, apart. RPBE has no dispersion term, so can put a state that dispersion binds, as it does a large adsorbed molecule, far too high. The methods' agreement is therefore also counted without it. A value “on a cluster” is a hybrid's on the slab, corrected to the named method on a cluster that is cut from it, and so isn't independent of that hybrid's."], "members": [{"member": "Al(CH₃)₃(g) → Al(CH₃)₂* + CH₃*", "r²SCAN+rVV10": -2.73, "HSE06-D3(BJ)": -2.86, "rev-vdW-DF2": -2.56, "RPBE": -1.87, "ωB97M-V on a cluster": -2.75}, {"member": "AlCl₃(g) → AlCl₂* + Cl*", "note": "Its own record lists a doubt.", "r²SCAN+rVV10": -2.14, "HSE06-D3(BJ)": -2.36, "rev-vdW-DF2": -2.04, "RPBE": -1.38, "ωB97M-V on a cluster": -2.24}, {"member": "B(CH₃)₃(g) → B(CH₃)₂* + CH₃*", "r²SCAN+rVV10": -2.24, "HSE06-D3(BJ)": -2.29, "rev-vdW-DF2": -2.07, "RPBE": -1.36, "ωB97M-V on a cluster": -2.27}, {"member": "GeH₃Cl(g) → GeH₃* + Cl*", "r²SCAN+rVV10": -2.87, "HSE06-D3(BJ)": -2.97, "rev-vdW-DF2": -2.67, "RPBE": -2.12, "ωB97M-V on a cluster": -2.93}, {"member": "GeH₃C₄H₉(g) → GeH₂C₄H₉* + H*", "r²SCAN+rVV10": -2.72, "HSE06-D3(BJ)": -2.83, "rev-vdW-DF2": -2.52, "RPBE": -1.76, "ωB97M-V on a cluster": -2.79}, {"member": "GeH₃SiH₃(g) → GeH₂SiH₃* + H*", "r²SCAN+rVV10": -2.7, "HSE06-D3(BJ)": -2.84, "rev-vdW-DF2": -2.49, "RPBE": -1.78, "ωB97M-V on a cluster": -2.8}, {"member": "GeH₃SiH₃(g) → GeH₃* + SiH₃*", "note": "Its own record lists a doubt.", "r²SCAN+rVV10": -2.71, "HSE06-D3(BJ)": -2.91, "rev-vdW-DF2": -2.53, "RPBE": -1.88, "ωB97M-V on a cluster": -2.8}, {"member": "In(CH₃)₃(g) → In(CH₃)₂* + CH₃*", "r²SCAN+rVV10": -3.26, "HSE06-D3(BJ)": -3.38, "rev-vdW-DF2": -3.03, "RPBE": -2.31, "ωB97M-V on a cluster": -3.31}, {"member": "InCl₃(g) → InCl₂* + Cl*", "note": "Its own record lists a doubt.", "r²SCAN+rVV10": -3.11, "HSE06-D3(BJ)": -3.26, "rev-vdW-DF2": -2.93, "RPBE": -2.21, "ωB97M-V on a cluster": -3.22}, {"member": "PCl₃(g) → PCl₂* + Cl*", "r²SCAN+rVV10": -3.2, "HSE06-D3(BJ)": -3.38, "rev-vdW-DF2": -2.97, "RPBE": -2.09, "ωB97M-V on a cluster": -3.34}, {"member": "Sb(CH₃)₃(g) → Sb(CH₃)₂* + CH₃*", "note": "In RPBE another of its products lies lower.", "r²SCAN+rVV10": -3.11, "HSE06-D3(BJ)": -3.33, "rev-vdW-DF2": -2.92, "RPBE": -1.9}, {"member": "Si(SiH₃)₄(g) → Si(SiH₃)₃* + SiH₃*", "r²SCAN+rVV10": -2.86, "HSE06-D3(BJ)": -3.24, "rev-vdW-DF2": -2.75, "RPBE": -1.24, "ωB97M-V on a cluster": -3.12}, {"member": "SiF₄(g) → SiF₃* + F*", "r²SCAN+rVV10": -1.99, "HSE06-D3(BJ)": -2.04, "rev-vdW-DF2": -1.88, "RPBE": -1.47, "ωB97M-V on a cluster": -2.03}, {"member": "SiH₂Br₂(g) → SiH₂Br* + Br*", "r²SCAN+rVV10": -2.6, "HSE06-D3(BJ)": -2.81, "rev-vdW-DF2": -2.46, "RPBE": -1.75, "ωB97M-V on a cluster": -2.7}, {"member": "Si₂Cl₆(g) → Si₂Cl₅* + Cl*", "r²SCAN+rVV10": -2.75, "HSE06-D3(BJ)": -3.04, "rev-vdW-DF2": -2.64, "RPBE": -1.37, "ωB97M-V on a cluster": -2.92}, {"member": "Si₃H₈(g) → Si₃H₇* + H*", "r²SCAN+rVV10": -2.66, "HSE06-D3(BJ)": -2.87, "rev-vdW-DF2": -2.48, "RPBE": -1.54, "ωB97M-V on a cluster": -2.78}], "agreement": {"margin": 0.03, "all methods but RPBE and ωB97M-V on a cluster": {"on_each_member's_sign": {"agree": 16, "disagree": 0}, "on_each_pair's_order": {"agree": 100, "disagree": 3, "too_close_to_tell": 17}}, "all methods": {"on_each_member's_sign": {"agree": 16, "disagree": 0}, "on_each_pair's_order": {"agree": 75, "disagree": 29, "too_close_to_tell": 16}}, "HSE06-D3(BJ) against r²SCAN+rVV10": {"on_each_member's_sign": {"agree": 16, "disagree": 0}, "on_each_pair's_order": {"agree": 101, "disagree": 3, "too_close_to_tell": 16}, "mean_difference": -0.172, "mean_absolute_difference_as_percent_of_the_mean_size": 6.3, "mean_absolute_difference_in_changes_between_members_as_percent_of_their_mean_size": 23.5}, "rev-vdW-DF2 against r²SCAN+rVV10": {"on_each_member's_sign": {"agree": 16, "disagree": 0}, "on_each_pair's_order": {"agree": 105, "disagree": 0, "too_close_to_tell": 15}, "mean_difference": 0.169, "mean_absolute_difference_as_percent_of_the_mean_size": 6.2, "mean_absolute_difference_in_changes_between_members_as_percent_of_their_mean_size": 12.1}, "RPBE against r²SCAN+rVV10": {"on_each_member's_sign": {"agree": 16, "disagree": 0}, "on_each_pair's_order": {"agree": 82, "disagree": 20, "too_close_to_tell": 18}, "mean_difference": 0.976, "mean_absolute_difference_as_percent_of_the_mean_size": 35.8, "mean_absolute_difference_in_changes_between_members_as_percent_of_their_mean_size": 70.5}, "ωB97M-V on a cluster against r²SCAN+rVV10": {"on_each_member's_sign": {"agree": 15, "disagree": 0}, "on_each_pair's_order": {"agree": 89, "disagree": 0, "too_close_to_tell": 16}, "mean_difference": -0.0973, "mean_absolute_difference_as_percent_of_the_mean_size": 3.6, "mean_absolute_difference_in_changes_between_members_as_percent_of_their_mean_size": 16.4}}}]}